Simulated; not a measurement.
{"formula": "Mn2RhIr9", "space_group": "P4/mmm", "property": "orbital make-up of the electronic states", "method": {"name": "r²SCAN, with Löwdin's projections of the states", "program": "our DFT code", "known_error": "In our tests on 61 crystals, our DFT code and VASP agreed within 0.05 eV on a centre and 1 point on a share nine times in ten, but another choice of orbitals often changes a share by 10 to 60% of itself, and typically moves a centre by 0.1 eV, or by 0.3 for an early metal's d and 0.7 for a metal's p."}, "notes": ["Our DFT code projects the states on free atoms' orbitals, made orthogonal by Löwdin's method, and our own script averages over energy, so counts and shares are approximate.", "A shell's centre is the mean energy of the middle 80% of its filled states, over all its element's atoms, and its marks are the means around their 10% and 90% points. Its count includes its share of the bonds, so a formally empty shell has one too.", "Energies are from the Fermi level, and states are counted down to −12 eV. A shell may have gaps between its marks, so its centre is a mean and needn't be a level. Weight in a distant band can pull a mark far out, and the centre too.", "Densities of states are of both spins, and are converged to about 5%, except beside narrow peaks and in dips. Those at the Fermi level are averaged over about 0.1 eV, so beside a steep edge they take in its tail.", "The rest of the states lies in shells that aren't named, such as most elements' outer s, or in no orbital, as between the atoms. Most metals' empty p shells aren't projected on, so their neighbours' counts and shares take in part of that weight.", "These states are calculated without spin–orbit coupling, which would split Ir 5d.", "The remaining notes are on the crystal's structure and ground state.", "r²SCAN can give a metal moments that are too large, or that the real one lacks, and can choose the wrong order."], "values": {"filled_shells": {"Mn 3d": {"electrons_per_atom": 5.6, "centre_eV": -2.97, "lower_mark_eV": -5.5, "upper_mark_eV": -0.9}, "Rh 4d": {"electrons_per_atom": 8.1, "centre_eV": -3.7, "lower_mark_eV": -6.6, "upper_mark_eV": -1.0}, "Ir 5d": {"electrons_per_atom": 7.9, "centre_eV": -3.67, "lower_mark_eV": -6.5, "upper_mark_eV": -0.8}}, "states_at_the_fermi_level_per_eV_per_atom": 0.88, "mean_states_per_eV_per_atom_in_ranges_from_the_fermi_level": {"−1.5 to 0 eV": 1.0, "−0.3 to 0 eV": 0.84, "0 to 0.3 eV": 1.07, "0 to 1.5 eV": 0.87}, "shares_at_the_fermi_level_percent": {"Ir 5d": 75, "Mn 3d": 11, "Rh 4d": 8, "the rest": 7}, "states_at_the_fermi_level_per_eV_per_atom_of_its_element": {"Mn 3d": 0.55, "Rh 4d": 0.83, "Ir 5d": 0.88}}, "structure": {"cell": {"a": 3.822, "c": 11.48}, "sites": [["Mn", "2g", 0, 0, 0.3335], ["Rh", "1a", 0, 0, 0], ["Ir", "1c", 0.5, 0.5, 0], ["Ir", "2e", 0, 0.5, 0.5], ["Ir", "2h", 0.5, 0.5, 0.3341], ["Ir", "4i", 0, 0.5, 0.1668]], "relaxed_in": "r²SCAN", "starting_structure": "a calculated one from the Alexandria database"}, "ground_state": {"method": "r²SCAN", "program": "our DFT code", "energy_above_hull_meV_per_atom": 23, "magnetic_order": "antiferromagnetic"}, "notes_on_the_results": {"notes": ["Within 1.5 eV of the Fermi level the density of states, per eV and atom and averaged over about 0.1 eV, is highest (1.26) at the lower end of that range. Within 1.5 eV of the Fermi level it is lowest (0.60) at +0.80 eV."]}, "run_times": {"this_property": ["Our DFT code, r²SCAN single point with density of states (12 atoms, 243 k-points, 1,734-point k-mesh for the density of states, spin-polarised): 2.1 min on 16 vCPUs (Intel Xeon)."]}}